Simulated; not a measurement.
{"formula": "TlCaBiI6", "space_group": "P312", "property": "refractive index and optical absorption", "method": {"name": "r²SCAN with spin–orbit coupling, by independent particles, with the shift that would give HSE06's gap without the coupling, and without excitons, local fields or phonons", "program": "dft", "known_error": "In our tests it missed 15 measured gaps of compounds of Tl, Pb or Bi by 0.4 eV on average, mostly too low, and eight refractive indices were 4% too high."}, "notes": ["Each transition is smeared by 0.1 eV, which limits how well an onset is placed.", "In our tests on five halides of Tl or Pb, HSE06's gap with the coupling was 0.4 to 1.0 eV narrower than the measured one.", "The remaining notes are on the crystal's structure and ground state.", "Without spin–orbit coupling, the gap in r²SCAN+rVV10 of a compound of Pb, Bi or Po can be far wider than the real one, as it is in PbTe and Bi₂Te₃.", "With spin–orbit coupling a gap in r²SCAN+rVV10 is usually too narrow, so it needn't be nearer the real one than the gap without."], "structure": {"cell": {"a": 7.893, "c": 7.39}, "sites": [["Tl", "1a", 0, 0, 0], ["Ca", "1d", "1/3", "2/3", 0.5], ["Bi", "1f", "2/3", "1/3", 0.5], ["I", "6l", 0.3639, 0.0031, 0.7439]], "relaxed_in": "r²SCAN+rVV10", "starting_structure": "a calculated one from the Alexandria database"}, "values": {"refractive_index_at_long_wavelengths": 2.37, "electronic_permittivity": 5.6, "refractive_index_at_589_nm": 2.88, "refractive_index_at_589_nm_by_polarisation": {"across c": 2.91, "along c": 2.83}, "birefringence_at_long_wavelengths": 0.005, "birefringence_at_589_nm": 0.072, "abbe_number": null, "onset_of_direct_absorption_at_1_per_μm_eV": 2.14, "onset_above_band_gap_eV": 0.26, "onset_of_direct_absorption_at_10_per_μm_eV": 2.39, "direct_absorption_at_589_nm_per_μm": 0, "efficiency_of_an_ideal_solar_cell_0.5_μm_thick_by_direct_absorption_percent": 16.6}, "ground_state": {"method": "r²SCAN+rVV10", "program": "dft", "energy_above_hull_meV_per_atom": 32, "magnetic_order": "none"}, "notes_on_the_results": {"notes": ["Every transition is moved up by 0.36 eV, which without the coupling would make the least direct gap 3.14 eV, as in HSE06. The coupling narrows r²SCAN's least direct gap by 1.00 eV, to 1.78 eV, which the shift makes 2.14 eV. It narrows r²SCAN's band gap by 1.03 eV, and the same change turns the 2.91 eV in HSE06 into 1.88 eV.", "Some polarisation reaches 1 per μm at 2.14 eV, and at 2.22 eV all of them do, a spread of 0.08 eV. By axis, it is first reached at 2.14 eV across c and 2.22 eV along c.", "Up to 9 eV, the mean ε₂, smoothed by 0.1 eV, has peaks of 5.5 at 2.6 eV and 5.8 at 5.0 eV.", "The mean index rises by 0.3854 from 656 to 486 nm, for an Abbe number of 4.9, which doesn't count, since the crystal absorbs at or near those wavelengths.", "Sunlight (AM1.5G) offers 17.4 mA/cm² above the band gap of 1.88 eV, of which a film 500 nm thick on a mirror, with no reflection at its front, absorbs 11.5 by direct transitions. With only the radiative loss of a perfect absorber with that gap, a film's efficiency would be 16.6%.", "Without the coupling, by the same functional and shift, absorption would reach 1 per μm at 3.16 eV, which is 0.25 eV above its band gap of 2.91 eV; the index at 589 nm would be 2.46; the Abbe number would be 8.2; a film's efficiency would be 2.7%."]}, "run_times": {"this_property": ["r²SCAN single point, 2 runs (9 atoms): 16 s (3×3×3 k-mesh) and 20 s (5×5×5 k-mesh) on 4 vCPUs (Intel Xeon).", "r²SCAN single point with band energies, 4 runs (9 atoms, 3×3×3 k-mesh): from 20 s (bands at 12 k-points) to 55 s (bands at 42 k-points) on 4 vCPUs (Intel Xeon), summing to 2.5 min.", "HSE06 single point with band energies (9 atoms, 3×3×3 k-mesh, bands at 6 k-points): 34 s on 16 vCPUs (Intel Xeon).", "r²SCAN+SOC single point with band energies (9 atoms, 3×3×3 k-mesh, with a search for the band edges over many further k-points): 13 s on 16 vCPUs (Intel Xeon).", "r²SCAN+SOC single point with independent-particle optics (9 atoms, 80 k-points, 2,160-point k-mesh for the optics, 282 bands): 15 min on 16 vCPUs (Intel Xeon).", "r²SCAN single point with independent-particle optics (9 atoms, 80 k-points, 2,160-point k-mesh for the optics, 141 bands): 2.2 min on 16 vCPUs (Intel Xeon).", "r²SCAN single point with independent-particle optics (9 atoms, 4×4×4 k-mesh, 141 bands, k·p interpolation between the k-points): 70 s on 4 vCPUs (Intel Xeon).", "Together these used 5.2 vCPU-hours."]}}